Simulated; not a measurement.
{"material": "amorphous SiO₂/largely crystalline HfO₂ with an oxide layer of 50% Ba and 50% In", "family": "dipole layers between amorphous silica and largely crystalline hafnia", "design": {"dopant": "In", "codopant": "Ba", "share": 50}, "added_cations_1e14_per_cm2": {"Ba": 3.63, "In": 3.63}, "method": "Learned potentials made this structure. NEP89 quenched the two films, and PET-MAD relaxed them, and then, with every mass set to 25 u, melted the middle of the stack at 5000 K, held it at 3200 K for 4.5 ps, cooled it to 1400 K in 9 ps and then to 100 K, and relaxed it. r²SCAN at 500 eV (PAW, Γ point, dipole correction) then relaxed it for up to 12 steps, towards 0.12 eV/Å. Atoms tagged 0 stayed where the potentials put them, and those tagged 2 moved as one body. The undoped stacks' and crystalline oxides' values were calculated beforehand in the DFT code, with the same PAW files. A threshold shift is the vacuum step of a blank, which is the same stack with a layer of HfO₂, less this stack's.", "check_against_measurements": "This method missed its check: for six elements, differences between mean shifts were 0.32 V off, where 0.25 was allowed and predicting no change gives 0.44. That supports a large change's direction, and not its size. The other quantities are unchecked. No measured shift was compared for Ba. No measured shift was compared for In.", "limits": "There is no silicon channel, gate metal or fixed charge, and the layer was put at the interface by hand. The potentials have no explicit long-range electrostatics. PET-MAD's energies favour large dipoles more than r²SCAN's do, so it probably exaggerates differences between layers. The slab's free faces can set its gap. The melt's height is fixed by an assumed volume for each oxide, which the added thickness mostly repeats.", "note": "This is one small glass. Its step scatters from glass to glass by 0.6 to 1.2 V, depending on the layer, so only the mean of many is a prediction. A state's shares are as the DFT code divides it among the atoms, and another division would give other shares.", "zero_of_the_shifts": "The blank only adds HfO₂ to HfO₂, which should shift nothing, yet its vacuum step lies 0.26 ± 0.05 V from that of the stack with no layer, for an unknown cause. So the zero of these shifts is unsure by about that much, and those from the blank were mostly more negative than the measured ones.", "threshold_shift_of_all_cells_V": {"mean": -0.942, "standard_error": 0.076, "cells": 127, "mean_from_the_stack_with_no_layer": -0.672}, "r2SCAN": {"vacuum_step_hafnia_less_silica_eV": -1.287, "slab_gap_eV": 3.067, "highest_filled_state_shares": {"O": 0.95, "Si": 0.01, "Hf": 0.03, "In": 0.0, "Ba": 0.01}, "lowest_empty_state_shares": {"O": 0.56, "Si": 0.03, "Hf": 0.07, "In": 0.32, "Ba": 0.02}, "threshold_shift_V": -0.637, "largest_force_left_eV_per_angstrom": 0.111, "dopants": {"Ba": {"effective_coordination_number": 7.21, "oxygen_bond_angstrom": 2.796, "share_of_its_oxygens_on_Si": 0.39, "share_of_its_oxygens_on_Hf": 0.74}, "In": {"effective_coordination_number": 4.51, "oxygen_bond_angstrom": 2.12, "share_of_its_oxygens_on_Si": 0.38, "share_of_its_oxygens_on_Hf": 0.62}}, "Si_O_Si_bridges": 41, "oxygens_on_one_Si": 14, "O_O_bonds": 0}, "structure_from_the_learned_potentials": {"cell_angstrom": [10.5, 10.5, 29.0], "elements": "O O O O O Si O Si O O O O Si O Si O Si O Si O O O O Si O Si Si Si O Si O O O Si O Si Si O Si Si O O Si O O Si O Si O O O O O O O Si Si O O O O Si O O O O O O Si O O Si O O O O Hf O Hf Hf Hf Hf O O O O O O O Hf O O O O O O Hf O Hf Hf O O O O O O Hf O O O O Hf O Hf O O O Hf O Hf O O O O Hf O O O O O Hf Hf Hf O O Hf Hf O O Hf O Hf Hf Hf O O O O O In O O Ba O In In O In Ba Ba Ba O", "tags": "111010001010100110011111111010010001111111010010001100111010000001000010112111222221212221211121221211112122112121212222221122122212111112112112111111111111111111", "positions_angstrom": [[3.303, 2.344, 9.513], [3.026, 10.185, 9.214], [5.189, 6.679, 10.611], [7.817, 4.798, 7.802], [8.98, 2.459, 11.139], [1.522, 1.25, 6.051], [5.402, 3.393, 7.545], [4.64, 0.647, 6.182], [9.42, 9.102, 13.588], [2.52, 8.545, 5.231], [3.758, 4.917, 9.557], [1.077, 5.396, 6.532], [4.094, 0.94, 9.146], [9.558, 6.74, 7.763], [8.636, 4.002, 6.646], [9.306, 1.077, 8.995], [2.827, 7.177, 13.342], [3.071, 0.876, 5.937], [10.462, 2.067, 8.405], [5.902, 3.165, 19.635], [3.153, 6.24, 11.996], [7.428, 6.823, 9.162], [9.73, 4.549, 12.439], [10.478, 5.38, 11.216], [10.448, 0.202, 11.165], [6.214, 10.281, 10.979], [7.383, 4.009, 16.482], [1.106, 8.886, 5.948], [7.511, 7.032, 11.724], [4.436, 5.568, 5.55], [0.708, 10.421, 5.488], [0.736, 2.673, 9.662], [4.964, 9.688, 5.549], [10.241, 6.297, 6.344], [1.336, 2.779, 5.446], [9.827, 2.427, 15.283], [3.606, 6.381, 10.387], [5.633, 10.09, 12.474], [2.065, 3.162, 10.422], [9.147, 0.938, 10.615], [2.745, 7.543, 9.63], [9.491, 5.214, 9.922], [2.011, 4.146, 6.078], [7.754, 0.253, 11.13], [1.316, 8.785, 7.575], [4.153, 4.334, 8.03], [9.683, 2.242, 13.64], [5.995, 3.208, 6.021], [0.04, 7.7, 5.566], [4.352, 5.691, 7.171], [10.444, 6.845, 11.874], [9.394, 0.992, 15.849], [7.597, 3.036, 5.915], [9.241, 5.176, 5.676], [2.467, 2.64, 11.886], [8.842, 3.197, 12.552], [6.651, 7.39, 10.428], [9.753, 3.099, 7.387], [6.254, 8.924, 10.123], [5.626, 4.54, 5.156], [3.855, 8.33, 7.47], [4.02, 8.399, 5.84], [4.667, 7.1, 5.104], [5.421, 1.825, 5.417], [1.115, 1.322, 7.596], [5.239, 0.856, 10.282], [2.792, 3.655, 7.431], [5.012, 0.698, 7.767], [2.661, 8.774, 8.492], [3.067, 4.83, 5.036], [2.268, 8.622, 12.757], [8.626, 5.834, 8.732], [5.74, 0.519, 20.31], [5.811, 8.538, 19.75], [2.238, 1.988, 23.963], [0.195, 8.542, 16.593], [4.566, 3.964, 16.534], [7.483, 0.474, 18.222], [7.487, 8.385, 23.536], [2.236, 5.799, 22.44], [0.487, 8.386, 23.538], [0.487, 3.135, 23.538], [7.488, 6.912, 22.148], [9.211, 0.392, 20.41], [0.486, 9.637, 21.954], [2.155, 5.575, 20.324], [0.488, 1.664, 22.148], [5.738, 7.24, 23.962], [0.488, 4.387, 21.955], [4.89, 6.932, 18.869], [9.235, 9.679, 23.909], [2.108, 0.55, 13.927], [3.652, 3.502, 14.886], [2.213, 0.327, 20.263], [9.236, 1.988, 23.962], [9.53, 3.135, 19.579], [3.988, 8.385, 23.539], [7.486, 1.662, 22.148], [7.5, 9.719, 19.822], [5.736, 5.799, 22.44], [6.242, 4.853, 15.685], [3.98, 2.578, 17.828], [5.483, 7.367, 17.097], [0.215, 0.415, 18.146], [2.237, 7.238, 23.964], [8.749, 8.683, 18.722], [5.736, 0.55, 22.437], [9.237, 7.238, 23.963], [7.052, 7.242, 14.22], [3.257, 8.078, 19.17], [3.985, 4.385, 21.957], [0.436, 4.717, 19.571], [7.486, 9.636, 21.952], [9.126, 9.84, 17.072], [3.985, 9.635, 21.955], [4.421, 0.074, 18.106], [2.234, 9.68, 23.912], [2.236, 0.55, 22.438], [0.487, 6.913, 22.149], [9.237, 0.55, 22.437], [5.737, 1.989, 23.963], [5.736, 4.431, 23.914], [0.864, 2.856, 15.524], [9.23, 5.674, 20.301], [7.487, 3.134, 23.538], [3.987, 1.663, 22.149], [5.953, 5.738, 20.209], [3.986, 6.912, 22.152], [7.485, 4.386, 21.955], [2.234, 4.43, 23.915], [7.544, 4.42, 19.83], [9.237, 5.799, 22.439], [5.939, 8.276, 15.453], [1.69, 3.047, 19.491], [7.563, 9.321, 15.965], [0.3, 1.506, 19.744], [4.013, 9.779, 19.85], [9.236, 4.428, 23.911], [0.537, 5.716, 17.815], [0.526, 6.683, 16.033], [5.737, 9.68, 23.911], [5.759, 1.541, 18.425], [8.875, 7.275, 13.277], [3.987, 3.134, 23.539], [7.702, 4.716, 17.881], [7.346, 3.319, 13.053], [9.559, 6.316, 14.906], [6.369, 2.682, 16.73], [4.271, 7.613, 13.988], [2.066, 2.7, 13.837], [4.033, 5.202, 18.054], [1.923, 6.545, 14.525], [5.741, 5.292, 13.09], [8.735, 3.544, 15.743], [0.608, 9.927, 12.872], [3.657, 3.911, 19.753], [1.429, 4.716, 10.777], [3.846, 9.865, 13.464], [7.135, 0.853, 14.269], [2.38, 0.677, 16.701], [0.64, 8.23, 19.638], [4.913, 10.049, 15.19]]}, "structure_after_r2SCAN": {"cell_angstrom": [10.5, 10.5, 29.0], "elements": "O O O O O Si O Si O O O O Si O Si O Si O Si O O O O Si O Si Si Si O Si O O O Si O Si Si O Si Si O O Si O O Si O Si O O O O O O O Si Si O O O O Si O O O O O O Si O O Si O O O O Hf O Hf Hf Hf Hf O O O O O O O Hf O O O O O O Hf O Hf Hf O O O O O O Hf O O O O Hf O Hf O O O Hf O Hf O O O O Hf O O O O O Hf Hf Hf O O Hf Hf O O Hf O Hf Hf Hf O O O O O In O O Ba O In In O In Ba Ba Ba O", "tags": "111010001010100110011111111010010001111111010010001100111010000001000010112111222221212221211121221211112122112121212222221122122212111112112112111111111111111111", "positions_angstrom": [[3.326, 2.346, 9.474], [3.038, 10.184, 9.214], [5.222, 6.687, 10.654], [7.817, 4.798, 7.802], [9.094, 2.269, 11.177], [1.522, 1.25, 6.051], [5.402, 3.393, 7.545], [4.64, 0.647, 6.182], [9.537, 9.073, 13.57], [2.52, 8.545, 5.231], [3.865, 4.91, 9.549], [1.077, 5.396, 6.532], [4.111, 0.936, 9.141], [9.558, 6.74, 7.763], [8.636, 4.002, 6.646], [9.333, 1.031, 8.956], [2.945, 6.996, 13.349], [3.071, 0.876, 5.937], [10.462, 2.067, 8.405], [6.181, 2.768, 19.508], [3.201, 6.124, 11.966], [7.416, 6.802, 9.144], [10.071, 4.338, 12.345], [10.574, 5.312, 11.122], [10.499, -0.028, 11.076], [6.245, 10.247, 10.898], [7.68, 3.707, 16.395], [1.106, 8.886, 5.948], [7.585, 7.161, 11.67], [4.436, 5.568, 5.55], [0.708, 10.421, 5.488], [0.739, 2.631, 9.68], [4.964, 9.688, 5.549], [10.241, 6.297, 6.344], [1.336, 2.779, 5.446], [10.147, 2.162, 15.257], [3.648, 6.356, 10.38], [5.728, 10.01, 12.406], [2.096, 3.174, 10.355], [9.227, 0.787, 10.564], [2.784, 7.54, 9.636], [9.464, 5.17, 9.921], [2.011, 4.146, 6.078], [7.805, 0.139, 11.04], [1.316, 8.785, 7.575], [4.153, 4.334, 8.03], [10.022, 2.062, 13.6], [5.995, 3.208, 6.021], [0.04, 7.7, 5.566], [4.352, 5.691, 7.171], [10.486, 6.754, 11.824], [9.709, 0.708, 15.76], [7.597, 3.036, 5.915], [9.241, 5.176, 5.676], [2.489, 2.736, 11.836], [9.131, 3.045, 12.571], [6.658, 7.416, 10.399], [9.753, 3.099, 7.387], [6.211, 8.92, 10.0], [5.626, 4.54, 5.156], [3.855, 8.33, 7.47], [4.02, 8.399, 5.84], [4.667, 7.1, 5.104], [5.421, 1.825, 5.417], [1.115, 1.322, 7.596], [5.264, 0.867, 10.275], [2.792, 3.655, 7.431], [5.012, 0.698, 7.767], [2.661, 8.774, 8.492], [3.067, 4.83, 5.036], [2.336, 8.456, 12.868], [8.626, 5.834, 8.732], [6.028, 0.135, 20.197], [6.116, 8.15, 19.646], [2.537, 1.551, 23.864], [0.443, 8.219, 16.488], [4.884, 3.654, 16.414], [7.796, 0.145, 18.136], [7.787, 7.949, 23.437], [2.535, 5.363, 22.342], [0.786, 7.95, 23.44], [0.787, 2.698, 23.439], [7.787, 6.476, 22.049], [9.518, -0.026, 20.313], [0.786, 9.2, 21.855], [2.44, 5.155, 20.21], [0.787, 1.227, 22.049], [6.038, 6.804, 23.863], [0.787, 3.95, 21.856], [5.176, 6.56, 18.792], [9.534, 9.243, 23.81], [2.331, 0.463, 13.788], [3.968, 3.393, 14.716], [2.507, -0.078, 20.16], [9.536, 1.551, 23.863], [9.829, 2.73, 19.478], [4.287, 7.949, 23.44], [7.786, 1.226, 22.049], [7.789, 9.359, 19.72], [6.036, 5.362, 22.341], [6.549, 4.562, 15.606], [4.296, 2.195, 17.62], [5.691, 7.054, 17.004], [0.496, 0.042, 18.051], [2.536, 6.802, 23.865], [9.012, 8.331, 18.588], [6.036, 0.113, 22.338], [9.536, 6.802, 23.864], [7.172, 7.059, 14.159], [3.547, 7.686, 19.095], [4.284, 3.948, 21.858], [0.716, 4.314, 19.448], [7.786, 9.2, 21.853], [9.389, 9.538, 16.975], [4.284, 9.199, 21.856], [4.706, -0.312, 18.003], [2.534, 9.244, 23.813], [2.536, 0.114, 22.34], [0.787, 6.477, 22.05], [9.536, 0.114, 22.338], [6.036, 1.553, 23.864], [6.036, 3.994, 23.815], [1.176, 2.592, 15.542], [9.525, 5.264, 20.207], [7.786, 2.698, 23.44], [4.287, 1.226, 22.05], [6.244, 5.335, 20.125], [4.286, 6.475, 22.053], [7.784, 3.95, 21.856], [2.533, 3.993, 23.816], [7.83, 4.031, 19.739], [9.537, 5.363, 22.34], [6.115, 8.085, 15.429], [1.994, 2.638, 19.346], [7.765, 9.09, 15.897], [0.605, 1.107, 19.658], [4.308, 9.394, 19.749], [9.536, 3.992, 23.812], [0.747, 5.377, 17.724], [0.668, 6.362, 15.94], [6.037, 9.244, 23.812], [6.046, 1.166, 18.288], [8.98, 7.25, 13.214], [4.286, 2.698, 23.44], [7.967, 4.398, 17.811], [7.67, 3.225, 13.153], [9.699, 6.171, 14.762], [6.699, 2.356, 16.609], [4.401, 7.427, 13.966], [2.3, 2.607, 13.796], [4.352, 4.822, 17.972], [2.096, 6.247, 14.502], [5.918, 5.103, 13.036], [9.083, 3.29, 15.728], [0.752, 9.876, 12.836], [3.945, 3.529, 19.64], [1.518, 4.771, 10.52], [4.006, 9.666, 13.439], [7.438, 0.59, 14.149], [2.659, 0.36, 16.62], [0.906, 7.826, 19.514], [5.107, 9.864, 15.145]]}, "run_times": ["melt and quench of 2 cells with the learned potential PET-MAD, 64 runs (162 atoms): 2,210 to 11,181 s each on 4 vCPUs (AMD EPYC, Intel Xeon).", "r²SCAN relaxation, 127 runs (162 atoms): 112 to 1,257 s each on 16 vCPUs (AMD EPYC, Intel Xeon).", "HSE06 single point, 4 runs (162 atoms): 539 to 985 s each on 16 vCPUs (AMD EPYC, Intel Xeon)."]}